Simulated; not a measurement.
{"formula": "LuRh2", "space_group": "Fd-3m", "property": "relaxed structure and ground state", "method": {"name": "PBE+D3", "program": "dft", "in_general": "The crystal is relaxed with density functional theory in a plane-wave PAW code, using PBE+D3, with spin. That is PBE, a GGA functional, with the D3(BJ) correction for dispersion forces. DFT starts from a learned potential's guess (PET-MAD or PET-OMat) where that lies near the starting structure, and from the starting structure too where the guess goes far. A few collinear magnetic orders are tried wherever a moment survives, and the relaxation keeps the starting symmetry unless such an order lowers it. All this is at 0 K, for perfectly ordered crystals, without zero-point energy, spin–orbit coupling or a Hubbard U."}, "structure": {"origin_choice": 2, "cell": {"a": 7.396}, "sites": [["Lu", "8a", 0.125, 0.125, 0.125], ["Rh", "16d", 0.5, 0.5, 0.5]], "relaxed_in": "PBE+D3", "starting_structure": "a measured one from the Crystallography Open Database", "before_relaxation": {"space_group": "Fd-3m", "origin_choice": 2, "cell": {"a": 7.416}, "sites": [["Lu", "8a", 0.125, 0.125, 0.125], ["Rh", "16d", 0.5, 0.5, 0.5]]}}, "values": {"volume_Å3_per_atom": 16.86, "density_g_per_cm3": 12.5, "formation_energy_eV_per_atom": -0.729, "band_gap_eV": 0.0, "magnetic_order": "none"}, "measured": ["Measured at an unlisted temperature: a = 7.416 Å (Transactions of the Metallurgical Society of AIME 236, 1509, 1966; COD 1537888). The relaxed volume is 0.8% smaller."], "notes_on_the_results": {"notes": ["Relaxed LuRh₂: space group Fd-3m, 6 atoms in the primitive cell, 16.86 Å³ per atom, 12.50 g/cm³", "Neighbours: Lu has 12 Rh at 3.07 Å and 4 Lu at 3.20 Å. Rh has 6 Rh at 2.61 Å and 6 Lu at 3.07 Å [icosahedron].", "Formation energy: −0.729 eV per atom, from hcp Lu (space group P6_3/mmc) and fcc Rh (space group Fm-3m).", "Magnetism: no moments. No lower state came from starting with parallel spins.", "Band gap (PBE+D3): none, so it is a metal. The density of states at the Fermi level, averaged over about 0.1 eV, is 0.53 per eV per atom."]}, "run_times": {"this_calculation": ["PBE+D3 single point, 5 runs (6 atoms): from 3 s (7×7×7 k-mesh, spin-polarised, light settings) to 9 s (5×5×5 k-mesh, spin-polarised) on 4 vCPUs, summing to 26 s.", "PBE+D3 relaxation (6 atoms, 7×7×7 k-mesh, 5 steps): 5 s on 4 vCPUs (AMD EPYC).", "PBE+D3 single point with band energies (6 atoms, 432 k-points, bands at 83 k-points): 5 s on 4 vCPUs (AMD EPYC).", "s-dftd3, D3 dispersion energies at several volumes (6 atoms): 2 s on 4 vCPUs (AMD EPYC).", "Together these used 2.5 vCPU-minutes."]}}